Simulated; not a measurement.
{"formula": "Ga3Sn5", "space_group": "P4/mmm", "property": "relaxed structure and formation energy", "method": {"name": "r²SCAN", "program": "dft", "known_error": "On alloys and other crystals with few anions or none in our tests, it missed measured formation enthalpies by 0.05 eV per atom and volumes by 1.5% on average. Its competing phases and elements may have used any of our builds. Put on one zero, their energies agreed within 0.13 meV per atom in nine of ten, but about one magnetic run in fifty ended in another state."}, "notes": ["DFT took every step of the relaxation. No distortion of lower symmetry was looked for, except any that an order of spins or orbitals brings, so the crystal may be unstable against one.", "The values with spin–orbit coupling rest on a further run, with no atom moved. All the others leave it out.", "The hull is built from a list of measured and predicted phases of these elements, in the same method. Most of those were relaxed by a learned potential and then loosely by DFT, which in a few left the potential's cell as it was.", "The states at the Fermi level are averaged over about 0.1 eV.", "A label such as Ga1 counts that element's sites, in the structure's order.", "The formation energy is relative to α-Ga and grey Sn.", "Our list of phases has no other structure of this formula, so none was compared.", "r²SCAN puts grey tin, the reference for Sn, about 0.1 eV per atom too far below white tin, the metal (against the real difference in Mehl et al., arXiv:2010.07168). So a metal's formation energy can be about 0.1 eV too high for each Sn atom, as our fit to measured intermetallics also finds, with a wide scatter. That changes its energy above the hull only where elemental Sn is a competing phase."], "caution": "Some of these results are doubtful; see the notes after them.", "values": {"formation_energy_eV_per_atom": 0.228, "energy_above_hull_meV_per_atom": 228, "cohesive_energy_eV_per_atom": 2.87, "band_gap_eV": 0.0, "states_at_fermi_level_per_eV_per_atom": 0.52, "unenhanced_sommerfeld_coefficient_mJ_per_K2_per_mol_of_atoms": 1.21, "density_g_per_cm3": 6.93, "volume_Å3_per_atom": 24.05, "magnetic_order": "none", "formation_energy_with_spin_orbit_eV_per_atom": 0.232, "band_gap_with_spin_orbit_eV": 0.0, "states_at_fermi_level_with_spin_orbit_per_eV_per_atom": 0.52, "dimensions_of_bonding": 3, "is_polar": false, "nearest_neighbours_Å": {"Ga–Ga": 2.9, "Ga–Sn": 3.12, "Sn–Sn": 3.13}, "neighbours": {"Ga1": "10 Sn (8 at 3.18 and 2 at 3.19 Å)", "Ga2": "1 Ga at 2.90 Å and 9 Sn (4 at 3.12, 4 at 3.23 and 1 at 3.29 Å)", "Sn1": "8 Ga at 3.12 Å and 2 Sn at 3.13 Å", "Sn2": "5 Sn (1 at 3.13 and 4 at 3.20 Å) and 5 Ga (1 at 3.19 and 4 at 3.23 Å)", "Sn3": "5 Sn (1 at 3.16 and 4 at 3.20 Å) and 5 Ga (4 at 3.18 and 1 at 3.29 Å)"}, "lowest_mixture_of_other_formulas": [{"formula": "Sn", "share_of_atoms": 0.625}, {"formula": "Ga", "share_of_atoms": 0.375}], "energy_above_that_mixture_meV_per_atom": 228, "lower_form_from_a_second_start": {"space_group": "P4/mmm", "cell": {"a": 3.442, "c": 16.042}, "sites": [["Ga", "1a", 0, 0, 0], ["Ga", "2h", 0.5, 0.5, 0.3796], ["Sn", "1b", 0, 0, 0.5], ["Sn", "2g", 0, 0, 0.2636], ["Sn", "2h", 0.5, 0.5, 0.1167]]}}, "structure": {"cell": {"a": 3.9, "c": 12.649}, "sites": [["Ga", "1a", 0, 0, 0], ["Ga", "2h", 0.5, 0.5, 0.3854], ["Sn", "1b", 0, 0, 0.5], ["Sn", "2g", 0, 0, 0.2525], ["Sn", "2h", 0.5, 0.5, 0.1249]], "relaxed_in": "r²SCAN", "before_relaxation": {"source": "a calculated one from the Alexandria database", "space_group": "P4/mmm", "cell": {"a": 3.64, "c": 14.605}, "sites": [["Ga", "1a", 0, 0, 0], ["Ga", "2h", 0.5, 0.5, 0.3801], ["Sn", "1b", 0, 0, 0.5], ["Sn", "2g", 0, 0, 0.2617], ["Sn", "2h", 0.5, 0.5, 0.1187]]}}, "notes_on_the_results": {"notes": ["The crystal's relaxation moved far from the starting structure.", "Started from a learned potential's guess instead, DFT relaxes the crystal into another form, with space group P4/mmm and 23.76 Å³ per atom, which is 6 meV per atom lower, and which the energy above the hull doesn't count.", "Neighbours in that form: Ga1 has 8 Sn at 3.07 Å. Ga2 has 8 Sn (4 at 3.06 and 4 at 3.11 Å). Sn1 has 8 Ga at 3.11 Å and 4 Sn at 3.44 Å. Sn2 has 4 Ga at 3.06 Å and 8 Sn (4 at 3.39 and 4 at 3.44 Å). Sn3 has 4 Ga at 3.07 Å and 8 Sn (4 at 3.39 and 4 at 3.44 Å). The shortest Ga–Ga distance is 3.44 Å.", "The other values and the later notes are of the crystal, and not of that form.", "No moments survive from a start with parallel spins."]}, "run_times": {"relaxation_and_ground_state": ["The learned potential PET-MAD, first guess at the structure, which DFT may not use (8 atoms): 10 s on 4 vCPUs (AMD EPYC).", "r²SCAN single point, 6 runs (8 atoms): from 7 s (243 k-points, light settings) to 14 s (50 k-points, spin-polarised) on 4 vCPUs (AMD EPYC), summing to 64 s.", "r²SCAN relaxation, 8 runs (8 atoms): from 17 s (72 k-points, 10 steps) to 50 s (256 k-points, 12 steps) on 4 vCPUs (AMD EPYC), summing to 4.2 min.", "r²SCAN relaxation, 3 runs (8 atoms): from 14 s (486 k-points, 8 steps) to 23 s (484 k-points, 12 steps) on 16 vCPUs (AMD EPYC), summing to 52 s.", "r²SCAN single point with band energies (8 atoms, 256 k-points, bands at 126 k-points): 7 s on 16 vCPUs (AMD EPYC).", "r²SCAN single point with density of states (8 atoms, 128 k-points, 1,024-point k-mesh for the density of states): 20 s on 4 vCPUs (AMD EPYC).", "r²SCAN+SOC single point with density of states (8 atoms, 128 k-points, 1,024-point k-mesh for the density of states): 20 s on 16 vCPUs (AMD EPYC).", "Together these used 44 vCPU-minutes."]}}